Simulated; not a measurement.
{"formula": "Rb4VTe4", "space_group": "P4_2/nmc", "property": "electric field gradients and quadrupole couplings", "method": {"name": "r²SCAN+rVV10", "program": "dft", "known_error": "In our tests on 74 crystals, none a known magnet or with a U, 83 quadrupole couplings lay typically 10% from the measured ones, but small ones can be far off, and in four salts with nearly degenerate d orbitals Fe's Mössbauer splittings were mostly 1.6 to 3 times too large."}, "notes": ["The gradients are for atoms at rest. Vzz is the tensor's principal value of largest size. A coupling is the size of eQVzz/h, for the isotope's tabulated quadrupole moment Q (Stone, IAEA, INDC(NDS)-0833, 2021).", "Spin–orbit coupling is left out, which can move the gradients at and beside Te. In our tests it moved some heavy elements' by next to nothing, and Bi's in Bi₂Se₃ by over half.", "The gradients are those of the magnetic state, whose order, uneven filling of the orbitals or slight distortion can give a site a gradient or an asymmetry that the structure's symmetry forbids. Where it makes a site's atoms differ, the largest is given. An NQR line leaves out the hyperfine field of that order, which would split it.", "The remaining notes are on the crystal's structure and ground state.", "Without a U, the gap in r²SCAN+rVV10 of a compound with moments on an open d shell can be several times too narrow.", "r²SCAN+rVV10 can choose the wrong magnetic order, or give one to a crystal that really has none."], "caution": "The crystal's structure or ground state is in some doubt; see the notes after the results.", "values": {"sites": {"Rb": {"Vzz_1e21_V_per_m2": 1.69, "asymmetry": 0.06, "isotope": "87Rb", "quadrupole_coupling_size_MHz": 5.46, "highest_NQR_line_MHz": 2.73}, "V": {"Vzz_1e21_V_per_m2": -5.45, "asymmetry": 0.0, "Vzz_axis": "along c", "isotope": "51V", "quadrupole_coupling_size_MHz": 6.85, "highest_NQR_line_MHz": 1.47}, "Te": {"Vzz_1e21_V_per_m2": 9.85, "asymmetry": 0.58}}}, "structure": {"origin_choice": 2, "cell": {"a": 10.138, "c": 7.54}, "sites": [["Rb", "8g", 0.25, 0.0252, 0.5842], ["V", "2a", 0.75, 0.25, 0.75], ["Te", "8g", 0.25, 0.5362, 0.0669]], "relaxed_in": "r²SCAN+rVV10", "starting_structure": "a guess, made by putting other elements into another crystal's structure, and relaxing or resizing it with learned potentials"}, "ground_state": {"method": "r²SCAN+rVV10", "program": "dft", "energy_above_hull_meV_per_atom": 2, "magnetic_order": "ferromagnetic", "kind_of_order_is_decided_in_this_method": false}, "notes_on_the_results": {"notes": ["By Löwdin's projections, V's d orbitals hold 3.74 electrons, and dxy + dx²−y² − (dxz + dyz)/2 − dz² is −0.43, with z along the axis of Vzz. These counts move charge from anions to cations, so they compare only between sites with like neighbours, and to about 0.03 electron. A positive imbalance makes Vzz more positive, but uneven p orbitals, which aren't counted, often outweigh it.", "The remaining notes are on the crystal's structure and ground state.", "The magnetic order is undecided, since the lowest states are too close to rank with confidence. The spins lie 7.5 Å or more apart and hardly couple, so they would be paramagnetic at all but the lowest temperatures.", "The gap depends on the order: in r²SCAN+rVV10 and on the same k-points, another state, with opposed spins and no net moment, has a gap that is 0.06 eV wider."]}, "run_times": {"this_property": ["r²SCAN+rVV10 single point with electric field gradients (18 atoms, 48 k-points, spin-polarised): 40 s on 16 vCPUs (Intel Xeon).", "r²SCAN+rVV10 single point (18 atoms, 48 k-points, spin-polarised): 70 s on 16 vCPUs (Intel Xeon).", "Together these used 29 vCPU-minutes."]}}